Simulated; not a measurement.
{"formula": "RbBe2NpCl8", "space_group": "R-3", "property": "effective masses", "method": {"name": "r²SCAN+rVV10 without spin–orbit coupling or phonons, as the bare bands' conductivity masses, averaged over each edge's carriers at 300 K", "program": "The DFT code and BoltzTraP2 26.3.1"}, "notes": ["A carrier's mass is the harmonic mean over directions.", "The distance to the next band is the least at one k-point, among the states within 0.1 eV of the edge.", "A density-of-states mass is that of one band with both spins which would hold as many carriers.", "The moments are held in their order, which a real crystal may have lost at 300 K. Another order, even of nearly the same energy, can halve or double a heavy mass.", "Values are capped at 50 mₑ. A heavier mass is only rough, and the interpolation's noise can make it far too light.", "In reality an actinide's 5f bands are much changed by spin–orbit coupling and by correlation, which are left out, so the figures for any edge that is made of them are only a rough guide.", "Coordinates of k are in the reciprocal axes of the conventional cell.", "The remaining notes are on the crystal's structure and ground state.", "A partly filled 5f shell has several states in r²SCAN, and a calculation can end in one that is up to 0.1 eV per atom above the lowest, with another gap and another ranking of the magnetic orders.", "The ground state's moments on neptunium are the spins alone, without the orbital moments that spin–orbit coupling brings. The real moments on neptunium, and their order, may be quite different, or they may vanish.", "r²SCAN puts the filled 5f levels of neptunium too high and the empty ones too low, so the real gap may be much wider than r²SCAN's, as it was by 1.5 to 2 eV in our tests of three dioxides.", "r²SCAN+rVV10 can choose the wrong magnetic order, or give one to a crystal that really has none."], "caution": "Some of these results are doubtful; see the notes after them.", "values": {"electron_mass_mₑ": "over 50", "electron_masses_by_direction_mₑ": {"in the ab plane": "over 50", "along c": "over 50"}, "electron_density_of_states_mass_mₑ": 23, "effective_density_of_conduction_states_at_300_K_per_cm3": 2.7e+21, "conduction_bottom_at": "zone-boundary point k = (0, 0.5, 1)", "distance_to_the_next_conduction_band_of_its_spin_eV": 0.12, "distance_to_the_conduction_bottom_of_the_other_spin_eV": 0.8, "hole_mass_mₑ": "over 50", "hole_masses_by_direction_mₑ": {"in the ab plane": "over 50", "along c": "over 50"}, "hole_density_of_states_mass_mₑ": 22, "effective_density_of_valence_states_at_300_K_per_cm3": 2.6e+21, "valence_top_at": "Γ", "distance_to_the_next_valence_band_of_its_spin_eV": 0.11, "distance_to_the_valence_top_of_the_other_spin_eV": 1.46}, "structure": {"cell": {"a": 6.158, "c": 27.3}, "sites": [["Rb", "3a", 0, 0, 0], ["Be", "6c", 0, 0, 0.2553], ["Np", "3b", 0, 0, 0.5], ["Cl", "6c", 0, 0, 0.3259], ["Cl", "18f", 0.0184, 0.3209, 0.7727]], "relaxed_in": "r²SCAN+rVV10", "starting_structure": "a calculated one from the Alexandria database"}, "ground_state": {"method": "r²SCAN+rVV10", "program": "dft", "energy_above_hull_meV_per_atom": 57, "magnetic_order": "ferromagnetic", "kind_of_order_is_decided_in_this_method": false}, "notes_on_the_results": {"notes": ["Electrons, whose edge lies at the zone-boundary point k = (0, 0.5, 1): 480 mₑ in the ab plane and 2600 along c, with a harmonic mean of 660. Their density-of-states mass, that of one band with both spins which would hold as many carriers as all their valleys do, is 22.6 mₑ. At the edge's own wavevector, the next band of its spin lies 0.13 eV higher. Among the states within 0.1 eV of the edge, that vertical distance falls to about 0.12 eV. The other spin's edge lies about 0.80 eV higher.", "The valence band comes within 0.02 eV of its top at the zone-boundary point k = (0, 0.5, 1) too.", "Holes, whose edge lies at Γ: 870 mₑ in the ab plane and 450 along c, with a harmonic mean of 670. Their band comes within 0.02 eV of that edge at the zone-boundary point k = (0, 0.5, 1), where the gap counts as direct. Their density-of-states mass, that of one band with both spins which would hold as many carriers as all their valleys do, is 22.1 mₑ. At the edge's own wavevector, the next band of its spin lies 0.12 eV lower. Among the states within 0.1 eV of the edge, that vertical distance falls to about 0.11 eV. The other spin's edge lies about 1.46 eV lower.", "The gap of these bands, 1.94 eV, is well under HSE06's, 3.89, so their edges may be other states than the real ones, or have other shapes.", "The remaining notes are on the crystal's structure and ground state.", "The crystal's relaxation moved far from the starting structure.", "The magnetic order is undecided, since the lowest states are too close to rank with confidence."], "on_the_method": {"known_error": "We have no test on magnets or on bands as narrow as its electrons' and holes', whose masses depend strongly on the functional, and whose real carriers often hop as small polarons."}}, "run_times": {"this_property": ["r²SCAN+rVV10 single point with band energies, 4 runs (12 atoms, 196 k-points, spin-polarised): from 53 s (bands at 36 k-points) to 2.3 min (bands at 320 k-points) on 16 vCPUs (Intel Xeon), summing to 6.0 min.", "BoltzTraP2, band interpolation and Boltzmann transport (12 atoms, 7 bands, 35 irreducible k-points): 4 s on 4 vCPUs (Intel Xeon).", "Together these used 97 vCPU-minutes."]}}